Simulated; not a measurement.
{"formula": "Y3Mg3IrPt2", "space_group": "P-62m", "property": "relaxed structure and formation energy", "method": {"name": "r²SCAN", "program": "our DFT code", "known_error": "On alloys and other crystals with few anions or none in our tests, it missed measured formation enthalpies by 0.05 eV per atom and volumes by 1.5% on average. Its competing phases and elements may have used any of our builds. Put on one zero, their energies agreed within 0.13 meV per atom in nine of ten, but about one magnetic run in fifty ended in another state."}, "notes": ["A learned potential took the relaxation's first steps, and DFT finished it. No distortion of lower symmetry was looked for, except any that an order of spins or orbitals brings, so the crystal may be unstable against one.", "The values with spin–orbit coupling rest on a further run, with no atom moved. All the others leave it out. In our tests on six compounds, our DFT code and VASP differed by 0.01 eV per atom on average in the coupling's effect on the formation energy.", "The hull is built from a list of measured and predicted phases of these elements, in the same method. Most of those were relaxed by a learned potential and then loosely by DFT, which in a few left the potential's cell as it was.", "In our tests the cohesive energies of 22 transition metals missed by 0.4 eV per atom on average, and a compound carries its elements' errors in proportion.", "The states at the Fermi level are averaged over about 0.1 eV.", "The formation energy is relative to hcp Y (ferromagnetic in r²SCAN, unlike the real metal; the moments lower that metal by about 40 meV per Y atom), hcp Mg, fcc Ir and fcc Pt.", "Our list of phases has no other structure of this formula, so none was compared."], "structure": {"cell": {"a": 7.299, "c": 4.105}, "sites": [["Y", "3f", 0.4051, 0, 0], ["Mg", "3g", 0.758, 0, 0.5], ["Ir", "1a", 0, 0, 0], ["Pt", "2d", "1/3", "2/3", 0.5]], "relaxed_in": "r²SCAN", "before_relaxation": {"source": "a calculated one from the Open Quantum Materials Database", "space_group": "P-62m", "cell": {"a": 7.33, "c": 4.113}, "sites": [["Y", "3f", 0.4046, 0, 0], ["Mg", "3g", 0.7568, 0, 0.5], ["Ir", "1a", 0, 0, 0], ["Pt", "2d", "1/3", "2/3", 0.5]]}}, "values": {"formation_energy_eV_per_atom": -0.905, "energy_above_hull_meV_per_atom": 10, "cohesive_energy_eV_per_atom": 4.9, "band_gap_eV": 0.0, "states_at_fermi_level_per_eV_per_atom": 0.6, "unenhanced_sommerfeld_coefficient_mJ_per_K2_per_mol_of_atoms": 1.42, "density_g_per_cm3": 8.08, "volume_Å3_per_atom": 21.04, "magnetic_order": "none", "formation_energy_with_spin_orbit_eV_per_atom": -0.888, "band_gap_with_spin_orbit_eV": 0.0, "states_at_fermi_level_with_spin_orbit_per_eV_per_atom": 0.59, "dimensions_of_bonding": 3, "is_polar": false, "nearest_neighbours_Å": {"Mg–Ir": 2.71, "Mg–Pt": 2.83, "Y–Ir": 2.96}, "neighbours": {"Y": "1 Ir at 2.96 Å, 4 Pt at 3.02 Å and 6 Mg at 3.29 Å", "Mg": "2 Ir at 2.71 Å, 2 Pt at 2.83 Å, 2 Mg at 3.06 Å and 6 Y at 3.29 Å", "Ir": "6 Mg at 2.71 Å and 3 Y at 2.96 Å", "Pt": "3 Mg at 2.83 Å and 6 Y at 3.02 Å"}, "shortest_distances_of_other_pairs_Å": {"Y–Y": 3.84}, "lowest_mixture_of_other_formulas": [{"formula": "YMgPt", "space_group": "Pnma", "share_of_atoms": 0.5, "formation_energy_eV_per_atom": -1.016, "structure_is_from": "our own calculations"}, {"formula": "Y3Mg3Ir2Pt", "space_group": "P-62m", "share_of_atoms": 0.5, "formation_energy_eV_per_atom": -0.814, "structure_is_from": "OQMD"}], "energy_above_that_mixture_meV_per_atom": 10}, "notes_on_the_results": {"notes": ["No lower state came from starting with parallel or opposed spins."]}, "run_times": {"relaxation_and_ground_state": ["The learned potential PET-MAD, first guess at the structure, which DFT may not use (9 atoms): 11 s on 4 vCPUs (Intel Xeon).", "Our DFT code, r²SCAN single point, 11 runs: from 10 s (9 atoms, 225 k-points, light settings) to 41 s (18 atoms, 5×5×5 k-mesh, spin-polarised, light settings) on 4 vCPUs (AMD EPYC), summing to 3.6 min.", "Our DFT code, r²SCAN single point, 3 runs (18 atoms, spin-polarised, light settings): from 28 s (180 k-points) to 31 s (162 k-points) on 16 vCPUs (AMD EPYC), summing to 87 s.", "Our DFT code, r²SCAN relaxation (9 atoms, 225 k-points, 5 steps): 22 s on 4 vCPUs (AMD EPYC).", "Our DFT code, r²SCAN relaxation (9 atoms, 588 k-points, 5 steps): 15 s on 16 vCPUs (AMD EPYC).", "Our DFT code, r²SCAN single point with band energies (9 atoms, 360 k-points, bands at 120 k-points): 15 s on 16 vCPUs (AMD EPYC).", "Our DFT code, r²SCAN single point with density of states (9 atoms, 112 k-points, 896-point k-mesh for the density of states): 23 s on 4 vCPUs (AMD EPYC).", "Our DFT code, r²SCAN+SOC single point with density of states (9 atoms, 112 k-points, 896-point k-mesh for the density of states): 17 s on 16 vCPUs (AMD EPYC).", "Together these used 54 vCPU-minutes."]}}